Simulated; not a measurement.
{"formula": "Ti10Sn3Sb3", "space_group": "P-62m", "property": "plasma frequency and Fermi velocity", "method": {"name": "r²SCAN", "program": "The DFT code and BoltzTraP2 26.3.1", "known_error": "In our tests on 28 metals, its plasma frequencies missed the measured ones by 13% in the median and were mostly too high, most of all in the magnets Fe and FeSn, at 1.7 and 2.6 times the measured."}, "notes": ["BoltzTraP2 interpolated the bands from 70 irreducible k-points. The sums over the Fermi surface are at 300 K, without spin–orbit coupling. The plasma frequency is Drude's, unscreened. All electrons are taken to have one mean free path λ, which isn't calculated. Correlations that make electrons heavier are left out.", "These are the figures of the magnetic order that is given, and can change much with that order.", "The remaining notes are on the crystal's structure and ground state.", "r²SCAN can give a metal moments that are too large, or that the real one lacks, and can choose the wrong order."], "values": {"plasma_frequency_eV": 1.85, "rms_fermi_velocity_1e5_m_per_s": 2.26, "resistivity_times_mean_free_path_1e-16_ohm_m2": 34.8, "lowest_plasma_frequency_eV": 1.36, "highest_plasma_frequency_eV": 2.56, "resistivity_times_mean_free_path_along_best_axis_1e-16_ohm_m2": 19.2, "resistivity_times_mean_free_path_along_worst_axis_1e-16_ohm_m2": 58.2, "spin_polarisation_of_current_percent": -11}, "structure": {"cell": {"a": 8.043, "c": 5.4}, "sites": [["Ti", "3f", 0.2577, 0, 0], ["Ti", "3g", 0.7787, 0, 0.5], ["Ti", "4h", "1/3", "2/3", 0.2475], ["Sn", "3f", 0.6169, 0, 0], ["Sb", "3g", 0.3976, 0, 0.5]], "relaxed_in": "r²SCAN", "starting_structure": "a calculated one, made by putting other elements into a structure from the Materials Project or the Crystallography Open Database and relaxing it with the learned potential PET-OMat"}, "ground_state": {"method": "r²SCAN", "program": "dft", "energy_above_hull_meV_per_atom": 18, "magnetic_order": "ferromagnetic"}, "notes_on_the_results": {"notes": ["The plasma frequency is 1.36 eV in the ab plane and 2.56 along c, with a root mean square of 1.85.", "The resistivity times λ is 58.2 × 10⁻¹⁶ Ω m² in the ab plane and 19.2 along c, with a harmonic mean of 34.8.", "The mean plasma frequency is 1.23 eV for the majority spin and 1.38 eV for the minority spin, which add in squares. In these sums the two spins have 0.24 and 0.25 states per eV and atom, with root-mean-square velocities of 2.15 and 2.36 × 10⁵ m/s. With one relaxation time, the current's spin polarisation is 11%, in favour of the minority spin."]}, "run_times": {"this_property": ["r²SCAN single point with band energies, 3 runs (16 atoms, 324 k-points, spin-polarised): from 39 s (bands at 35 k-points) to 2.5 min (bands at 320 k-points) on 16 vCPUs (AMD EPYC), summing to 3.9 min.", "BoltzTraP2, band interpolation and Boltzmann transport, 2 runs (16 atoms): 6 s (21 bands, 35 irreducible k-points) and 7 s (22 bands, 70 irreducible k-points) on 4 vCPUs (AMD EPYC).", "Together these used 64 vCPU-minutes."]}}